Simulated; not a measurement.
{"formula": "Ca2YHfSb4", "space_group": "P2/m", "property": "relaxed structure and formation energy", "method": {"name": "r²SCAN+rVV10", "program": "dft"}, "notes": ["A learned potential took the relaxation's first steps, and DFT finished it. No distortion of lower symmetry was looked for, except any that an order of spins or orbitals brings, so the crystal may be unstable against one.", "The values with spin–orbit coupling rest on a further run, with no atom moved. All the others leave it out.", "The hull is built from a list of measured and predicted phases of these elements, in the same method. Most of those were relaxed by a learned potential and then loosely by DFT, which in a few left the potential's cell as it was.", "In our tests the cohesive energies of 22 transition metals missed by 0.4 eV per atom on average, and a compound carries its elements' errors in proportion.", "The states at the Fermi level are averaged over about 0.1 eV.", "A label such as Ca1 counts that element's sites, in the structure's order.", "Our list of phases has no other structure of this formula, so none was compared."], "structure": {"cell": {"a": 7.459, "b": 4.281, "c": 7.704, "beta": 108.53}, "sites": [["Ca", "1a", 0, 0, 0], ["Ca", "1e", 0.5, 0.5, 0], ["Y", "1f", 0, 0.5, 0.5], ["Hf", "1g", 0.5, 0, 0.5], ["Sb", "2m", 0.2572, 0, 0.7339], ["Sb", "2n", 0.2695, 0.5, 0.273]], "relaxed_in": "r²SCAN+rVV10", "before_relaxation": {"source": "a calculated one from the Alexandria database", "space_group": "P2/m", "cell": {"a": 7.494, "b": 4.292, "c": 7.799, "beta": 108.34}, "sites": [["Ca", "1a", 0, 0, 0], ["Ca", "1e", 0.5, 0.5, 0], ["Y", "1f", 0, 0.5, 0.5], ["Hf", "1g", 0.5, 0, 0.5], ["Sb", "2m", 0.2575, 0, 0.7337], ["Sb", "2n", 0.2701, 0.5, 0.2735]]}}, "values": {"formation_energy_eV_per_atom": -1.041, "energy_above_hull_meV_per_atom": 38, "cohesive_energy_eV_per_atom": 4.37, "band_gap_eV": 0.0, "states_at_fermi_level_per_eV_per_atom": 0.29, "unenhanced_sommerfeld_coefficient_mJ_per_K2_per_mol_of_atoms": 0.68, "density_g_per_cm3": 5.94, "volume_Å3_per_atom": 29.16, "magnetic_order": "none", "formation_energy_with_spin_orbit_eV_per_atom": -1.048, "band_gap_with_spin_orbit_eV": 0.0, "states_at_fermi_level_with_spin_orbit_per_eV_per_atom": 0.28, "dimensions_of_bonding": 3, "is_polar": false, "nearest_neighbours_Å": {"Hf–Sb": 2.93, "Y–Sb": 3.05, "Ca–Sb": 3.11}, "neighbours": {"Ca1": "6 Sb at 3.22 Å [octahedron, angles 83 to 97°]", "Ca2": "6 Sb (2 at 3.11 and 4 at 3.12 Å) [octahedron, angles 83 to 97°]", "Y": "6 Sb (4 at 3.05 and 2 at 3.06 Å) [octahedron, angles 86 to 94°]", "Hf": "6 Sb (2 at 2.93 and 4 at 2.95 Å) [octahedron, angles 87 to 93°]", "Sb1": "1 Hf at 2.93 Å, 2 Y at 3.05 Å and 3 Ca (2 at 3.12 and 1 at 3.22 Å)", "Sb2": "2 Hf at 2.95 Å, 1 Y at 3.06 Å and 3 Ca (1 at 3.11 and 2 at 3.22 Å)"}, "lowest_mixture_of_other_formulas": [{"formula": "CaHfSb2", "space_group": "R-3m", "share_of_atoms": 0.5, "formation_energy_eV_per_atom": -0.911, "structure_is_from": "Alexandria"}, {"formula": "CaSb", "space_group": "P-62m", "share_of_atoms": 0.25, "formation_energy_eV_per_atom": -1.09, "structure_is_by_analogy": true}, {"formula": "YSb", "space_group": "Fm-3m", "share_of_atoms": 0.25, "formation_energy_eV_per_atom": -1.405, "structure_is_from": "the Materials Project"}], "energy_above_that_mixture_meV_per_atom": 38}, "notes_on_the_results": {"notes": ["The formation energy is relative to fcc Ca, hcp Y (ferromagnetic in r²SCAN+rVV10, unlike the real metal; the moments lower that metal by about 40 meV per Y atom), hcp Hf and rhombohedral Sb.", "No moments survive from a start with parallel spins."], "on_the_method": {"known_error": "On compounds with a large volume per atom in our tests, it missed measured formation enthalpies by 0.06 eV per atom and volumes by 1.7% on average. Its competing phases and elements may have used any of our builds. Put on one zero, their energies agreed within 0.13 meV per atom in nine of ten, but about one magnetic run in fifty ended in another state."}}, "run_times": {"relaxation_and_ground_state": ["The learned potential PET-MAD, first guess at the structure, which DFT may not use (8 atoms): 12 s on 4 vCPUs (AMD EPYC).", "r²SCAN+rVV10 single point, 2 runs (8 atoms): 11 s (128 k-points, light settings) and 17 s (48 k-points, spin-polarised) on 4 vCPUs (AMD EPYC).", "r²SCAN+rVV10 single point, 2 runs (8 atoms): 8 s (128 k-points, spin-polarised, light settings) and 10 s (384 k-points) on 16 vCPUs (AMD EPYC).", "r²SCAN+rVV10 relaxation (8 atoms, 168 k-points, 4 steps): 12 s on 16 vCPUs (AMD EPYC).", "r²SCAN+rVV10 single point with band energies (8 atoms, 200 k-points, bands at 295 k-points): 12 s on 16 vCPUs (AMD EPYC).", "r²SCAN+rVV10 single point with density of states (8 atoms, 80 k-points, 640-point k-mesh for the density of states): 9 s on 16 vCPUs (AMD EPYC).", "r²SCAN+rVV10+SOC single point with density of states (8 atoms, 80 k-points, 640-point k-mesh for the density of states): 40 s on 16 vCPUs (AMD EPYC).", "Together these used 27 vCPU-minutes."]}}